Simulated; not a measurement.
{"material": "amorphous SiO₂/largely crystalline HfO₂ with an oxide layer of 75% Y and 25% La", "family": "dipole layers between amorphous silica and largely crystalline hafnia", "design": {"dopant": "Y", "codopant": "La", "share": 25}, "added_cations_1e14_per_cm2": {"La": 1.81, "Y": 5.44}, "method": "Learned potentials made this structure. NEP89 quenched the two films, and PET-MAD relaxed them, and then, with every mass set to 25 u, melted the middle of the stack at 5000 K, held it at 3200 K for 4.5 ps, cooled it to 1400 K in 9 ps and then to 100 K, and relaxed it. r²SCAN at 500 eV (PAW, Γ point, dipole correction) then relaxed it for up to 12 steps, towards 0.12 eV/Å. Atoms tagged 0 stayed where the potentials put them, and those tagged 2 moved as one body. The undoped stacks' and crystalline oxides' values were calculated beforehand in the DFT code, with the same PAW files. A threshold shift is the vacuum step of a blank, which is the same stack with a layer of HfO₂, less this stack's.", "check_against_measurements": "This method missed its check: for six elements, differences between mean shifts were 0.32 V off, where 0.25 was allowed and predicting no change gives 0.44. That supports a large change's direction, and not its size. The other quantities are unchecked. Measured with Y alone, in other stacks: −0.14 V for 0.1 nm of its oxide, and −0.22 V for 0.7 nm (Zheng et al., IEEE Transactions on Electron Devices, 2022).", "limits": "There is no silicon channel, gate metal or fixed charge, and the layer was put at the interface by hand. The potentials have no explicit long-range electrostatics. PET-MAD's energies favour large dipoles more than r²SCAN's do, so it probably exaggerates differences between layers. The slab's free faces can set its gap. The melt's height is fixed by an assumed volume for each oxide, which the added thickness mostly repeats.", "note": "This is one small glass. Its step scatters from glass to glass by 0.6 to 1.2 V, depending on the layer, so only the mean of many is a prediction. A state's shares are as the DFT code divides it among the atoms, and another division would give other shares.", "zero_of_the_shifts": "The blank only adds HfO₂ to HfO₂, which should shift nothing, yet its vacuum step lies 0.26 ± 0.05 V from that of the stack with no layer, for an unknown cause. So the zero of these shifts is unsure by about that much, and those from the blank were mostly more negative than the measured ones.", "threshold_shift_of_all_cells_V": {"mean": -0.357, "standard_error": 0.072, "cells": 128, "mean_from_the_stack_with_no_layer": -0.092}, "r2SCAN": {"vacuum_step_hafnia_less_silica_eV": -2.022, "slab_gap_eV": 3.817, "highest_filled_state_shares": {"Si": 0.01, "O": 0.94, "Hf": 0.04, "Y": 0.01, "La": 0.0}, "lowest_empty_state_shares": {"Si": 0.0, "O": 0.4, "Hf": 0.57, "Y": 0.01, "La": 0.02}, "threshold_shift_V": 0.422, "largest_force_left_eV_per_angstrom": 0.151, "dopants": {"La": {"effective_coordination_number": 4.53, "oxygen_bond_angstrom": 2.353, "share_of_its_oxygens_on_Si": 0.45, "share_of_its_oxygens_on_Hf": 0.45}, "Y": {"effective_coordination_number": 5.19, "oxygen_bond_angstrom": 2.267, "share_of_its_oxygens_on_Si": 0.3, "share_of_its_oxygens_on_Hf": 0.74}}, "Si_O_Si_bridges": 43, "oxygens_on_one_Si": 10, "O_O_bonds": 0}, "structure_from_the_learned_potentials": {"cell_angstrom": [10.5, 10.5, 29.0], "elements": "Si Si Si Si O Si O O O O O O O O Si O Si O O O O Si Si O Si O Si Si O Si O Si O O Si O O Si Si O Si O O O Si O Si O O O O O O O O Si O O O Si O O O O O O Si O O O Si O O O O Hf Hf Hf O O Hf O Hf O Hf O O Hf O O Hf Hf O O Hf Hf O O Hf Hf O O O O Hf O O Hf O Hf O O Hf O O O O O O O Hf O O O O Hf Hf O O O O O Hf Hf O O O O O O O O Hf Hf Y O O Y Y La O O O O O O O La Y Y O O Y O", "tags": "10110101010010101001100110010000001010010001110011011111001011010101111012222222211112211112212111111122111221212121221211121121221112221212222211111111111111111111", "positions_angstrom": [[5.336, 0.864, 10.405], [0.029, 0.477, 6.12], [1.58, 1.45, 12.519], [1.294, 0.97, 9.686], [0.359, 4.674, 5.481], [8.952, 1.626, 10.273], [9.82, 3.483, 7.503], [8.686, 0.064, 9.73], [0.684, 6.24, 7.691], [8.357, 0.571, 16.996], [0.181, 1.954, 5.469], [3.672, 9.9, 7.773], [10.145, 7.405, 10.023], [10.15, 7.222, 5.492], [4.676, 3.842, 9.414], [7.643, 7.976, 5.57], [10.353, 6.084, 9.149], [6.54, 6.491, 7.368], [8.519, 3.264, 5.2], [5.976, 0.161, 9.022], [4.075, 7.062, 11.297], [5.299, 6.483, 8.38], [2.772, 0.63, 7.171], [4.58, 5.373, 12.851], [9.174, 0.434, 12.936], [7.267, 3.893, 7.423], [9.726, 9.904, 8.641], [3.503, 5.556, 11.559], [4.418, 3.445, 7.872], [9.18, 8.419, 5.997], [9.658, 9.838, 5.321], [4.358, 3.107, 6.301], [4.987, 6.878, 5.289], [2.139, 1.494, 8.399], [0.696, 4.609, 11.924], [1.559, 10.446, 6.329], [0.274, 0.563, 12.825], [0.732, 6.16, 6.061], [6.57, 6.749, 5.78], [5.189, 8.009, 8.963], [3.713, 6.039, 5.952], [9.44, 8.628, 7.616], [3.912, 6.239, 7.556], [5.133, 2.469, 10.126], [4.728, 9.56, 8.958], [5.161, 7.989, 13.734], [8.556, 4.02, 8.378], [9.779, 0.637, 7.565], [5.916, 0.727, 11.874], [7.396, 9.134, 15.512], [2.232, 6.563, 5.559], [0.022, 1.921, 10.007], [5.578, 5.228, 9.386], [6.367, 0.995, 15.108], [8.255, 2.95, 9.602], [7.67, 0.213, 15.555], [7.074, 5.351, 5.13], [8.817, 5.601, 8.7], [10.019, 5.221, 12.869], [9.993, 3.36, 5.892], [0.379, 4.919, 10.307], [2.158, 1.14, 11.036], [3.708, 4.437, 5.604], [0.708, 9.965, 9.361], [3.584, 1.677, 6.212], [2.058, 5.482, 12.264], [7.146, 3.866, 5.798], [3.476, 4.431, 10.391], [4.111, 10.19, 10.348], [8.715, 9.436, 12.692], [5.263, 6.965, 12.491], [5.812, 2.971, 5.568], [5.593, 0.84, 17.939], [0.71, 6.705, 23.818], [7.713, 6.705, 23.81], [4.213, 0.086, 22.34], [5.962, 2.751, 23.44], [7.712, 0.088, 22.342], [5.962, 4.221, 22.048], [9.465, 6.75, 21.855], [9.462, 2.75, 23.447], [2.57, 8.808, 17.09], [2.37, 6.738, 19.696], [8.998, 3.479, 16.355], [2.041, 10.272, 15.53], [5.964, 6.749, 21.855], [9.463, 4.222, 22.056], [10.028, 1.73, 16.567], [1.558, 5.239, 15.122], [3.994, 0.104, 15.97], [2.145, 7.011, 15.94], [7.713, 5.336, 22.337], [7.708, 3.898, 23.868], [7.641, 0.373, 20.192], [0.713, 5.338, 22.343], [7.76, 4.33, 17.857], [2.657, 0.769, 13.537], [0.027, 2.19, 18.457], [4.375, 4.822, 17.845], [9.245, 1.471, 19.824], [1.206, 3.094, 12.5], [7.747, 5.466, 20.198], [2.459, 1.502, 21.858], [2.461, 9.474, 22.056], [1.296, 9.593, 18.67], [0.304, 10.066, 16.962], [6.228, 5.766, 17.928], [0.71, 0.088, 22.343], [5.964, 1.498, 21.857], [5.922, 1.709, 19.693], [2.459, 6.752, 21.859], [1.109, 1.618, 15.492], [4.212, 5.337, 22.339], [4.337, 0.439, 20.16], [4.214, 6.703, 23.813], [4.475, 3.135, 19.35], [9.462, 9.473, 22.051], [4.213, 3.896, 23.866], [4.494, 2.449, 14.379], [5.963, 9.47, 22.051], [4.952, 2.027, 16.263], [7.782, 2.819, 19.268], [0.516, 7.805, 19.105], [0.712, 1.456, 23.818], [0.794, 5.473, 20.267], [9.492, 6.465, 19.733], [2.462, 2.75, 23.443], [8.238, 7.96, 19.233], [7.711, 9.147, 23.868], [0.709, 9.148, 23.869], [3.047, 8.655, 19.501], [8.875, 0.797, 14.546], [4.217, 9.797, 18.085], [2.461, 8.001, 23.444], [4.213, 9.145, 23.867], [0.713, 3.898, 23.87], [4.191, 5.8, 19.973], [7.713, 1.455, 23.817], [5.518, 8.346, 17.798], [4.212, 1.454, 23.812], [2.462, 4.223, 22.054], [9.462, 1.501, 21.861], [5.963, 7.999, 23.44], [9.461, 7.999, 23.441], [9.834, 5.288, 15.238], [2.62, 5.982, 17.874], [2.555, 0.658, 18.194], [2.564, 2.107, 19.665], [6.0, 7.291, 15.759], [8.989, 8.25, 17.019], [0.182, 7.164, 16.076], [4.212, 5.911, 15.871], [2.123, 8.525, 14.609], [6.092, 3.496, 17.016], [7.948, 6.401, 15.598], [6.738, 6.82, 11.93], [3.476, 3.369, 16.752], [8.896, 7.361, 11.93], [3.359, 4.261, 14.561], [6.227, 7.144, 19.622], [0.526, 0.274, 20.182], [9.289, 5.638, 17.942], [4.819, 0.282, 13.596], [8.62, 1.554, 11.866]]}, "structure_after_r2SCAN": {"cell_angstrom": [10.5, 10.5, 29.0], "elements": "Si Si Si Si O Si O O O O O O O O Si O Si O O O O Si Si O Si O Si Si O Si O Si O O Si O O Si Si O Si O O O Si O Si O O O O O O O O Si O O O Si O O O O O O Si O O O Si O O O O Hf Hf Hf O O Hf O Hf O Hf O O Hf O O Hf Hf O O Hf Hf O O Hf Hf O O O O Hf O O Hf O Hf O O Hf O O O O O O O Hf O O O O Hf Hf O O O O O Hf Hf O O O O O O O O Hf Hf Y O O Y Y La O O O O O O O La Y Y O O Y O", "tags": "10110101010010101001100110010000001010010001110011011111001011010101111012222222211112211112212111111122111221212121221211121121221112221212222211111111111111111111", "positions_angstrom": [[5.449, 0.916, 10.292], [0.029, 0.477, 6.12], [1.661, 1.62, 12.405], [1.261, 0.974, 9.635], [0.359, 4.674, 5.481], [8.961, 1.643, 10.257], [9.82, 3.483, 7.503], [8.687, 0.072, 9.741], [0.684, 6.24, 7.691], [8.402, 1.064, 16.986], [0.181, 1.954, 5.469], [3.672, 9.9, 7.773], [10.113, 7.409, 10.038], [10.15, 7.222, 5.492], [4.665, 3.872, 9.395], [7.643, 7.976, 5.57], [10.338, 6.118, 9.119], [6.54, 6.491, 7.368], [8.519, 3.264, 5.2], [5.995, 0.234, 8.87], [3.875, 7.281, 10.989], [5.299, 6.483, 8.38], [2.772, 0.63, 7.171], [4.574, 5.711, 12.585], [9.303, 0.581, 12.993], [7.267, 3.893, 7.423], [9.726, 9.904, 8.641], [3.448, 5.75, 11.335], [4.418, 3.445, 7.872], [9.18, 8.419, 5.997], [9.658, 9.838, 5.321], [4.358, 3.107, 6.301], [4.987, 6.878, 5.289], [2.139, 1.494, 8.399], [0.688, 4.722, 11.762], [1.559, 10.446, 6.329], [0.428, 0.716, 12.994], [0.732, 6.16, 6.061], [6.57, 6.749, 5.78], [5.243, 8.049, 8.892], [3.713, 6.039, 5.952], [9.44, 8.628, 7.616], [3.912, 6.239, 7.556], [5.109, 2.511, 10.129], [4.775, 9.59, 8.914], [5.067, 8.391, 13.356], [8.556, 4.02, 8.378], [9.779, 0.637, 7.565], [6.188, 0.78, 11.688], [7.123, 9.725, 15.394], [2.232, 6.563, 5.559], [0.012, 1.945, 9.937], [5.589, 5.243, 9.397], [6.465, 1.64, 14.908], [8.236, 2.954, 9.605], [7.6, 0.753, 15.558], [7.074, 5.351, 5.13], [8.817, 5.601, 8.7], [9.972, 5.327, 12.642], [9.993, 3.36, 5.892], [0.45, 4.925, 10.151], [2.142, 1.154, 10.949], [3.708, 4.437, 5.604], [0.701, 9.959, 9.357], [3.584, 1.677, 6.212], [2.045, 5.61, 12.124], [7.146, 3.866, 5.798], [3.431, 4.51, 10.29], [4.247, 10.226, 10.348], [8.88, 9.569, 12.862], [5.122, 7.32, 12.136], [5.812, 2.971, 5.568], [5.573, 1.156, 17.475], [0.557, 7.056, 23.226], [7.56, 7.055, 23.219], [4.06, 0.436, 21.748], [5.809, 3.101, 22.849], [7.56, 0.438, 21.75], [5.81, 4.572, 21.456], [9.312, 7.1, 21.263], [9.309, 3.1, 22.855], [2.494, 9.157, 16.593], [2.238, 7.109, 19.145], [8.904, 3.794, 16.024], [2.026, 10.578, 15.044], [5.811, 7.099, 21.263], [9.31, 4.572, 21.464], [10.154, 2.154, 16.149], [1.447, 5.52, 14.828], [4.007, 0.426, 15.589], [2.13, 7.35, 15.448], [7.56, 5.686, 21.746], [7.556, 4.248, 23.276], [7.424, 0.667, 19.67], [0.56, 5.688, 21.751], [7.654, 4.665, 17.53], [2.853, 0.998, 13.301], [0.068, 2.656, 18.068], [4.288, 5.219, 17.405], [9.032, 1.648, 19.114], [1.254, 3.234, 12.331], [7.649, 5.785, 19.547], [2.306, 1.852, 21.266], [2.308, 9.824, 21.465], [1.219, 9.94, 18.136], [0.259, 10.493, 16.41], [6.184, 6.179, 17.321], [0.558, 0.438, 21.751], [5.811, 1.849, 21.266], [5.744, 2.131, 19.186], [2.306, 7.103, 21.268], [1.261, 2.121, 15.135], [4.06, 5.687, 21.747], [4.28, 0.712, 19.612], [4.061, 7.053, 23.221], [4.222, 3.481, 18.914], [9.309, 9.823, 21.46], [4.06, 4.246, 23.274], [4.476, 2.805, 14.03], [5.81, 9.821, 21.459], [4.798, 2.394, 15.906], [7.682, 3.154, 18.913], [0.397, 8.149, 18.492], [0.559, 1.806, 23.226], [0.655, 5.831, 19.678], [9.393, 6.854, 19.134], [2.309, 3.1, 22.851], [8.148, 8.338, 18.648], [7.558, 9.497, 23.276], [0.556, 9.498, 23.277], [2.887, 9.011, 19.009], [8.922, 1.104, 14.545], [4.146, 10.18, 17.668], [2.308, 8.351, 22.853], [4.06, 9.495, 23.275], [0.56, 4.249, 23.279], [4.086, 6.163, 19.412], [7.56, 1.806, 23.225], [5.322, 8.646, 17.356], [4.059, 1.804, 23.22], [2.31, 4.573, 21.462], [9.309, 1.852, 21.269], [5.81, 8.349, 22.849], [9.308, 8.35, 22.849], [9.768, 5.61, 14.966], [2.511, 6.34, 17.363], [2.469, 1.016, 17.696], [2.218, 2.562, 19.071], [5.92, 7.643, 15.355], [8.978, 8.617, 16.401], [0.165, 7.577, 15.508], [4.132, 6.266, 15.407], [2.183, 8.841, 14.116], [5.955, 3.786, 16.859], [7.942, 6.972, 14.826], [6.579, 7.235, 11.524], [3.364, 3.776, 16.351], [8.758, 7.514, 11.91], [3.202, 4.522, 14.174], [6.151, 7.552, 19.064], [0.356, 0.563, 19.598], [9.148, 6.063, 17.31], [5.025, 0.478, 13.414], [8.774, 1.633, 11.874]]}, "run_times": ["melt and quench of 2 cells with the learned potential PET-MAD, 64 runs (164 atoms): 2,254 to 5,238 s each on 4 vCPUs (AMD EPYC, Intel Xeon).", "r²SCAN relaxation, 128 runs (164 atoms): 128 to 759 s each on 16 vCPUs (AMD EPYC, Intel Xeon).", "HSE06 single point, 4 runs (164 atoms): 476 to 512 s each on 16 vCPUs (AMD EPYC)."]}